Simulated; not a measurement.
{"formula": "Rb2CuClF3", "space_group": "Aea2", "property": "magnetic ordering temperature, exchange couplings and magnons", "method": {"name": "r²SCAN+U (U = 3 eV on Cu) fit to collinear orders' energies, with a classical Monte Carlo", "program": "The DFT code and UppASD 6.0.2", "known_error": "Our tests had too few crystals with such spins to give its error."}, "notes": ["These values belong to the calculated collinear order, which may well not be the real one, and another order would have others.", "The couplings are from the energies of collinear orders, with the relaxed crystal held. 15 runs were made, in cells of up to 28 atoms. The k-meshes have 16 to 36 points.", "Without a U, this fit gave KCuF₃ five times its measured temperature, so with spins on Cu its temperatures may be far too high.", "The Curie–Weiss temperature is much rougher than an ordering temperature, and can have the wrong sign where couplings compete.", "A coupling's neighbours are the number of such pairs that an atom of its first site has, on average.", "With the same couplings, quantum spins S would have mean-field and Curie–Weiss temperatures (S + 1)/S times as large as these classical ones.", "With a U the couplings and magnons may still be too strong. Classical spins order too low, which can hide that in the temperature.", "The remaining notes are on the crystal's structure and ground state.", "In our tests on five chlorides and bromides, the gap in r²SCAN with a U was up to 1.5 eV too narrow. We have tested no fluoride, whose gap may be several eV too narrow.", "r²SCAN+U can choose the wrong magnetic order, or give one to a crystal that really has none."], "caution": "Some of these results are doubtful; see the notes after them.", "structure": {"cell": {"a": 6.267, "b": 6.267, "c": 14.718}, "sites": [["Rb", "4a", 0, 0, 0], ["Rb", "4a", 0, 0, 0.2522], ["Cu", "4a", 0, 0, 0.622], ["Cl", "4a", 0, 0, 0.7816], ["F", "4a", 0, 0, 0.493], ["F", "8b", 0.215, 0.215, 0.6234]], "relaxed_in": "r²SCAN+U (U = 3 eV on Cu)", "starting_structure": "a calculated one, made by putting other elements into a structure from the Materials Project or the Crystallography Open Database and relaxing it with the learned potential PET-OMat"}, "values": {"curie_temperature_K": 7.3, "mean_field_temperature_K": 18, "curie_weiss_temperature_K": 18, "model_keeps_the_order": true, "magnon_bandwidth_meV": 19, "mean_spins_with_what_they_induce_μB": {"Cu": 1.0}, "chief_couplings": [{"pair": "Cu–Cu", "distance_Å": 4.43, "neighbours": 4, "J_meV": 1.16}, {"pair": "Cu–Cu", "distance_Å": 6.27, "neighbours": 4, "J_meV": 0.01}, {"pair": "Cu–Cu", "distance_Å": 8.86, "neighbours": 2, "J_meV": -0.04}]}, "ground_state": {"method": "r²SCAN+U", "program": "dft", "energy_above_hull_meV_per_atom": 38, "magnetic_order": "ferromagnetic", "kind_of_order_is_decided_in_this_method": false}, "notes_on_the_results": {"notes": ["They are fitted to E = −Σ J e·e over pairs of unit vectors, so a positive J favours parallel spins. There are 6 couplings, out to 8.9 Å, which take in those of longer bonds. Of the couplings, 2 are too small to tell from none, and taken as none. The fit has no separate term for one bond within that reach, at 8.86 Å, so its coupling is either missing or taken in by others. The fit misses the energies by 0.00 meV per spin, where those energies span 4.6 meV per spin.", "All of one atom's couplings add up to: Cu +4.57 meV.", "In the model this order is stable against every small turn, so no spiral, canting or other order lies lower.", "In one direction its order has next to no stiffness, since its layers or chains are hardly coupled or since couplings cancel, and a lone layer or chain of such spins never quite orders. So the Monte Carlo's figure is only an estimate: the temperature at which the order spreads across the finite sample that was simulated, or across one of its layers. Whether and where the real crystal orders would depend on its anisotropy and on quantum fluctuations, which are left out.", "The magnons are from linear spin-wave theory without anisotropy, and some spins twist almost freely, at least in one direction, so no stiffness is given for the long waves.", "The remaining notes are on the crystal's structure and ground state.", "The magnetic order is undecided, since the lowest states are too close to rank with confidence."]}, "run_times": {"this_property": ["r²SCAN+U single point, 9 runs (28 atoms, spin-polarised): from 15 s to 41 s (both of those: 18 k-points) on 16 vCPUs (Intel Xeon), summing to 4.0 min.", "r²SCAN+U single point, 6 runs (spin-polarised): from 33 s (14 atoms, 36 k-points) to 88 s (28 atoms, 16 k-points) on 4 vCPUs (Intel Xeon), summing to 6.3 min.", "UppASD, classical Heisenberg Monte Carlo temperature scan with the model's ground state and spin waves (2 spins and 10 couplings per cell, supercells of some thousands of spins): 26 s on 16 vCPUs (AMD EPYC).", "Together these used 97 vCPU-minutes."]}}